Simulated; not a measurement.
{"formula": "K2MnF6", "space_group": "P6_3mc", "property": "surface energy and band edges", "of": {"face": "(1 1 -2 0)", "termination": "2 F, with K2MnF2 at 1.29 Å beneath it as cut"}, "method": {"name": "r²SCAN+U (U = 1.7 eV on Mn) on a slab, with HSE06 for the band edges that are marked so", "program": "dft", "known_error": "Magnets with a gap are untested, and on ten faces of other crystals ionisation energies were on average 0.8 eV too low in r²SCAN and 0.4 eV off in HSE06, and up to 1.7 and 1.1 too low. No slab in those tests had a U."}, "notes": ["The slab was started in the crystal's magnetic order, and no other was tried at the face.", "The band edges are the crystal's own, and leave out the face's states in the gap.", "The moments are sizes, for each element's outermost atoms, however deep those lie. Each is within a sphere whose radius is about 0.4 of its atom's shortest bond, so a change in that bond at the face changes the value by that alone.", "The cut breaks 30.8 K–F (2.81 to 3.01 Å) bonds per nm², for the two new faces together.", "With a U, the d or f electrons at a face may have several states, and no other was sought.", "The slab is bare and stoichiometric. A learned potential (PET-OMat) chose its cut and starting positions, from which r²SCAN+U relaxed it, with its middle held. A reconstruction may have been missed.", "The remaining notes are on the crystal's structure and ground state.", "In our tests on five chlorides and bromides, the gap in r²SCAN with a U was up to 1.5 eV too narrow. We have tested no fluoride, whose gap may be several eV too narrow.", "r²SCAN+U can choose the wrong magnetic order, or give one to a crystal that really has none."], "caution": "The crystal's structure or ground state is in some doubt; see the notes after the results.", "values": {"surface_energy_J_per_m2": 0.29, "ionisation_energy_eV": 9.03, "electron_affinity_eV": 4.95, "ionisation_energy_hse06_eV": 10.27, "electron_affinity_hse06_eV": 4.55, "gap_at_face_eV": 3.6, "filled_surface_states_above_valence_top_eV": 0.48, "tensile_surface_stress_averaged_over_directions_N_per_m": 0.0, "outer_atoms_move_out_from_slab_middle_A": {"F": {"least": -0.16, "greatest": -0.05}}, "moment_within_spheres_of_topmost_atoms_μB": {"Mn": 2.46}, "their_moment_within_spheres_in_the_crystal_μB": {"Mn": 2.5}}, "structure": {"cell": {"a": 5.679, "c": 9.236}, "sites": [["K", "2a", 0, 0, 0], ["K", "2b", "1/3", "2/3", 0.2271], ["Mn", "2b", "1/3", "2/3", 0.8443], ["F", "6c", 0.1794, 0.8206, 0.7362], ["F", "6c", 0.4825, 0.5175, 0.9592]], "relaxed_in": "r²SCAN+U (U = 1.7 eV on Mn)", "starting_structure": "a calculated one from the Materials Project", "slab": {"atoms": 108, "thickness_A": 17.0, "surface_cell": {"a": 9.24, "b": 9.84, "gamma": 90.0}}}, "ground_state": {"method": "r²SCAN+U", "program": "dft", "energy_above_hull_meV_per_atom": 0, "magnetic_order": "ferromagnetic", "kind_of_order_is_decided_in_this_method": false}, "notes_on_the_results": {"notes": ["The remaining notes are on the crystal's structure and ground state.", "The magnetic order is undecided, since the lowest states are too close to rank with confidence.", "The gap depends on the order: in r²SCAN+U and on the same k-points, another state, with opposed spins and no net moment, has a gap that is 0.07 eV wider."]}, "run_times": {"this_property": ["The learned potential PET-OMat, first guess at the structure, which DFT may not use (18 atoms): 11 s on 4 vCPUs (AMD EPYC).", "The learned potential PET-OMat, screening and relaxations of candidate slabs, 6 runs: from 65 s (at most 96 atoms, 1 face) to 5.5 min (at most 96 atoms, 10 faces) on 16 vCPUs, summing to 15 min.", "r²SCAN+U single point, 9 runs (spin-polarised, cell with vacuum): from 24 s (54 atoms, 6 k-points) to 2.4 min (108 atoms, 8 k-points) on 16 vCPUs (AMD EPYC), summing to 11 min.", "r²SCAN+U single point, 5 runs (18 atoms, spin-polarised): from 18 s (48 k-points) to 41 s (60 k-points) on 4 vCPUs (AMD EPYC), summing to 2.4 min.", "r²SCAN+U relaxation in a fixed cell, 4 runs (spin-polarised, cell with vacuum, 5 steps): from 72 s (72 atoms, 4 k-points) to 1.9 min (108 atoms, 4 k-points) on 16 vCPUs, summing to 6.4 min.", "r²SCAN+U single point with band energies, 2 runs (spin-polarised, cell with vacuum): 3.7 min (90 atoms, 12 k-points, bands at 18 k-points) and 4.4 min (108 atoms, 9 k-points, bands at 12 k-points) on 16 vCPUs (AMD EPYC).", "r²SCAN+U single point with band energies, 2 runs (18 atoms, bands at 1 k-point, spin-polarised): 14 s (32 k-points) and 15 s (48 k-points) on 4 vCPUs (AMD EPYC).", "HSE06 single point, 3 runs (spin-polarised): from 29 s (18 atoms, 32 k-points) to 5.3 min (72 atoms, 4 k-points, cell with vacuum) on 16 vCPUs (AMD EPYC), summing to 8.7 min.", "Together these used 13 vCPU-hours.", "These runs were for 5 cuts of its faces together."]}}